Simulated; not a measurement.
{"formula": "MgV4Se8", "space_group": "C2/m", "property": "electric field gradients and quadrupole couplings", "method": {"name": "r²SCAN", "program": "dft", "known_error": "In our tests on 74 crystals, none a known magnet or with a U, 83 quadrupole couplings lay typically 10% from the measured ones, but small ones can be far off, and in four salts with nearly degenerate d orbitals Fe's Mössbauer splittings were mostly 1.6 to 3 times too large."}, "notes": ["The gradients are for atoms at rest. Vzz is the tensor's principal value of largest size. A coupling is the size of eQVzz/h, for the isotope's tabulated quadrupole moment Q (Stone, IAEA, INDC(NDS)-0833, 2021). A site's number counts its element's sites in the structure's order.", "The gradients are those of the magnetic state, whose order, uneven filling of the orbitals or slight distortion can give a site a gradient or an asymmetry that the structure's symmetry forbids. Where it makes a site's atoms differ, the largest is given. An NQR line leaves out the hyperfine field of that order, which would split it.", "The remaining notes are on the crystal's structure and ground state.", "Without a U, r²SCAN can turn an insulating sulfide or selenide with moments into a metal, as r²SCAN did GaV₄S₈ in our tests, though most such metals had no gap in HSE06 either.", "r²SCAN can give a metal moments that are too large, or that the real one lacks, and can choose the wrong order."], "caution": "Some of these results are doubtful; see the notes after them.", "structure": {"cell": {"a": 12.196, "b": 7.196, "c": 8.63, "beta": 133.32}, "sites": [["Mg", "2a", 0, 0, 0], ["V", "4h", 0, 0.2806, 0.5], ["V", "4i", 0.2759, 0, 0.5104], ["Se", "4i", 0.011, 0, 0.7005], ["Se", "4i", 0.4489, 0, 0.2361], ["Se", "8j", 0.2191, 0.2527, 0.266]], "relaxed_in": "r²SCAN", "starting_structure": "a calculated one from the Alexandria database"}, "values": {"sites": {"Mg": {"Vzz_1e21_V_per_m2": -0.62, "asymmetry": 0.39, "isotope": "25Mg", "quadrupole_coupling_size_MHz": 2.99, "highest_NQR_line_MHz": 0.872}, "V1": {"Vzz_1e21_V_per_m2": -2.44, "asymmetry": 0.96, "Vzz_axis": "at 56° to its shortest bond (to Se)", "isotope": "51V", "quadrupole_coupling_size_MHz": 3.07, "highest_NQR_line_MHz": 0.593}, "V2": {"Vzz_1e21_V_per_m2": -1.92, "asymmetry": 0.13, "Vzz_axis": "at 63° to its shortest bond (to Se)", "isotope": "51V", "quadrupole_coupling_size_MHz": 2.42, "highest_NQR_line_MHz": 0.517}, "Se1": {"Vzz_1e21_V_per_m2": -4.46, "asymmetry": 0.75}, "Se2": {"Vzz_1e21_V_per_m2": -7.51, "asymmetry": 0.19}, "Se3": {"Vzz_1e21_V_per_m2": 4.28, "asymmetry": 0.53}}}, "ground_state": {"method": "r²SCAN", "program": "dft", "energy_above_hull_meV_per_atom": 18, "magnetic_order": "ferromagnetic"}, "notes_on_the_results": {"notes": ["By Löwdin's projections, V1's d orbitals hold 3.73 electrons, and dxy + dx²−y² − (dxz + dyz)/2 − dz² is −0.11, with z along the axis of Vzz; V2's d orbitals hold 3.72 electrons, and dxy + dx²−y² − (dxz + dyz)/2 − dz² is −0.09, with z along the axis of Vzz. These counts move charge from anions to cations, so they compare only between sites with like neighbours, and to about 0.03 electron. A positive imbalance makes Vzz more positive, but uneven p orbitals, which aren't counted, often outweigh it.", "At Mg, Se1, Se2 and Se3, a coarser mesh of k-points may change the gradient by up to a quarter, or by 0.04 × 10²¹ V/m² where it is small.", "Where the asymmetry is near 1, Vzz's sign and axis say little."]}, "run_times": {"this_property": ["r²SCAN single point with electric field gradients, 2 runs (13 atoms, spin-polarised): 69 s (7×7×7 k-mesh) and 2.1 min (9×9×9 k-mesh) on 16 vCPUs (AMD EPYC).", "r²SCAN single point (13 atoms, 360 k-points, spin-polarised): 73 s on 16 vCPUs (AMD EPYC).", "Together these used 71 vCPU-minutes."]}}